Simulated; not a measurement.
{"formula": "ScNiIrSn", "space_group": "F-43m", "property": "magnetic ground state among collinear orders", "method": {"name": "r²SCAN", "program": "dft", "known_error": "On metals of V to Ni other than oxides and halides in our tests, it told rightly whether a magnet has a net moment or is an antiferromagnet in 82 of 96, made strong magnets' net moments 14% too large on average, and gave moments to 13 of 22 that have no magnetic order. Its competing phases and elements may have used any of our builds. Put on one zero, their energies agreed within 0.13 meV per atom in nine of ten, but about one magnetic run in fifty ended in another state."}, "notes": ["The moments are spins alone, and a site's is that within a sphere whose radius is about 0.4 of its atom's shortest bond.", "The values with spin–orbit coupling rest on a further run, with no atom moved and the spins started along c. All the others leave it out.", "Plain r²SCAN's moments in the antiferromagnetic metals that we tested were about right where the measured ones are large, but 1 to 2 μB too high where those are about 2 μB or less. Plain r²SCAN also gives moments, small or large, to many metals that have no magnetic order."], "caution": "Some of these results are doubtful; see the notes after them.", "values": {"magnetic_order": "antiferromagnetic", "kind_of_order_is_decided_in_this_method": true, "net_moment_μB_per_formula_unit": 0.0, "site_moments_μB": {"Ni": [0.57, -0.57]}, "with_spin_orbit": {"sizes_of_spin_moments_μB": {"Ni": 0.58}}, "without_it_on_the_same_k_points": {"sizes_of_spin_moments_μB": {"Ni": 0.56}}, "list_of_orders": [{"order": "the ground state's order (spins opposed in half of the Ni–Ni pairs at 4.49 Å)", "energy_meV_per_magnetic_atom": -31}, {"order": "parallel spins (0.3 μB on Ni)", "energy_meV_per_magnetic_atom": 0}, {"order": "no moments", "energy_meV_per_magnetic_atom": 4.5}]}, "structure": {"cell": {"a": 6.352}, "sites": [["Sc", "4a", 0, 0, 0], ["Ni", "4c", 0.25, 0.25, 0.25], ["Ir", "4d", 0.75, 0.75, 0.75], ["Sn", "4b", 0.5, 0.5, 0.5]], "relaxed_in": "r²SCAN", "starting_structure": "a calculated one from the Alexandria database"}, "ground_state": {"method": "r²SCAN", "program": "dft", "energy_above_hull_meV_per_atom": 71}, "notes_on_the_results": {"notes": ["By their coarse meshes of k-points, the list's energies can be several meV off.", "Spins are opposed in half of the Ni–Ni pairs at 4.49 Å and in all at 6.35 Å. The spins form alternating (111) layers, 3.7 Å apart.", "This is the lowest state found from five collinear starts. The list's distances and energies, per Ni, are from rougher runs with fewer k-points, on the structure relaxed from parallel spins. With the full k-points, and relaxed only where that promised a gain, this state lies 28 meV per Ni below the state without moments. Relaxing this order promised next to no gain, so its structure is the one to which the parallel start relaxed."]}}